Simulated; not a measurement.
{"material": "amorphous Si₆₈Al₂₁B₁₁ oxide", "family": "silicate glasses and oxynitrides", "design": {"base": "Si", "second": "Al", "second_percent": 21, "third": "B", "third_percent": 11, "fourth": null, "fourth_percent": 0, "nitrogen": 0}, "nominal_atomic_percent": {"Al": 7.39, "B": 3.87, "O": 64.79, "Si": 23.94}, "method": "One cell of this glass, which learned potentials quenched from the melt and DFT then relaxed. One cell's values scatter about the glass's. Springs kept the hot anions from pairing. So fast a quench leaves more disorder than a real glass has, and the composition may really crystallise or unmix. VASP then calculated the cells in r²SCAN+rVV10 at one k-point, without spin. A learned potential proposes how the ions follow a strain or a field, and directions in which it slides are pinned. That can leave one cell's modulus a fifth too high. The moduli are Voigt's averages, an upper bound. Neighbours are counted within 1.32 times the cation's usual distance to its three nearest anions, and their means are over the cations. The mean bond length averages each kind of bond's median. The formation energy is from the elements' crystals and molecules, with no correction. The electrons' responses are plain r²SCAN's. The spectrum is of independent electrons on a finer mesh, with the empty bands raised by HSE06's shift. Tauc's line is fitted where α is 30,000 to 200,000 per cm, and no gap is given where it ends well below the cells' lowest transitions. The index is at 633 nm, from ε∞ in a finite field, with that spectrum's dispersion.", "check_against_measurements": {"summary": "Against measurements on dense films and bulk glasses of oxides and oxynitrides, this method's mean error, and its root-mean-square error in a change, were: density 1% low and 5% (45 cases); Young's modulus 18% low and 21% (29 cases); index 1% high and 3% (34 cases); dielectric constant κ 3% low and 37% (76 cases); Tauc gap 13% low and 23% (31 cases, and 1 with no value). Over amorphous materials of all sorts, they were 1% high and 2% for 50 bond lengths, and 1% high and 13% for 53 coordination numbers. No formation energy or thermal conductivity was compared.", "properties": {"density": {"bar": "met", "least_change_taken_as_resolved": "12%"}, "Young's modulus": {"bar": "missed, with an error in a change of 21% (23% among films), against a bar of 11% and 64% for predicting no change", "least_change_taken_as_resolved": "26%"}, "refractive index": {"bar": "missed, with an error in a change of 4.1% among films, against a bar of 3.5% and 19% for predicting no change", "least_change_taken_as_resolved": "7%"}, "dielectric constant κ": {"bar": "missed, with an error in a change of 37% (45% among films), against a bar of 15% and 90% for predicting no change", "least_change_taken_as_resolved": "45%"}, "Tauc gap": {"bar": "missed, with an error in a change of 23%, against a bar of 9% and 39% for predicting no change", "least_change_taken_as_resolved": "26%"}, "mean bond length": {"bar": "missed, with an error in a change of 2.7% among films, against a bar of 2% and 22% for predicting no change", "least_change_taken_as_resolved": "4%"}, "mean coordination number": {"bar": "missed, with an error in a change of 13% (15% among films), against a bar of 10% and 69% for predicting no change", "least_change_taken_as_resolved": "17%"}}}, "atoms_in_the_cell": {"Al": 7, "B": 3, "O": 63, "Si": 24}, "density_g_per_cm3": 2.19, "youngs_modulus_gpa": 56.036, "mean_coordination": 3.912, "mean_bond_length_angstrom": 1.625, "formation_energy_ev_per_atom": -2.934, "bulk_modulus_gpa": 28.539, "shear_modulus_gpa": 23.891, "failures": [], "structure_from_the_learned_potential": {"cubic_cell_side_angstrom": 11.428, "positions_angstrom": {"Al": [[1.022, 11.063, 2.464], [0.068, 4.964, 1.427], [9.294, 10.054, 5.489], [2.139, 0.482, 8.044], [3.02, 0.669, 1.179], [7.167, 10.722, 4.051], [3.818, 6.742, 0.108]], "B": [[4.172, 8.526, 9.351], [1.523, 0.54, 5.158], [5.466, 9.266, 2.191]], "O": [[4.921, 9.625, 9.014], [9.469, 4.704, 6.562], [3.783, 4.59, 2.61], [5.509, 3.364, 1.066], [9.89, 6.961, 7.66], [10.578, 9.382, 8.35], [5.501, 2.982, 3.679], [1.099, 0.706, 0.846], [4.628, 5.38, 11.005], [10.327, 8.74, 5.773], [10.661, 1.705, 10.692], [9.032, 3.394, 9.391], [0.968, 0.922, 6.468], [9.803, 0.01, 6.333], [7.733, 3.207, 5.276], [10.597, 1.842, 8.071], [11.028, 10.487, 10.793], [0.776, 0.413, 4.083], [4.052, 8.12, 10.596], [3.107, 6.676, 3.928], [10.35, 2.465, 5.534], [8.605, 0.783, 9.413], [2.682, 10.736, 2.201], [5.995, 9.337, 0.931], [6.017, 0.723, 9.827], [9.638, 4.472, 3.99], [7.001, 0.937, 4.325], [10.361, 6.603, 1.174], [1.222, 0.555, 9.473], [11.089, 10.003, 2.301], [3.503, 2.016, 2.145], [8.541, 10.212, 1.328], [2.446, 10.157, 7.224], [6.974, 4.385, 10.596], [2.872, 0.25, 5.271], [6.193, 8.285, 7.233], [3.374, 9.034, 4.904], [7.922, 2.954, 2.703], [9.144, 8.162, 2.833], [7.858, 6.777, 5.946], [5.892, 10.075, 3.17], [3.725, 0.706, 11.05], [3.71, 1.078, 8.412], [2.671, 6.63, 1.323], [7.764, 5.512, 8.327], [0.416, 5.331, 11.15], [8.18, 5.638, 2.188], [4.962, 10.479, 6.426], [10.93, 7.835, 10.399], [4.763, 2.96, 9.982], [9.28, 5.775, 10.373], [7.536, 9.43, 5.363], [3.434, 7.933, 8.296], [4.555, 8.281, 2.478], [1.48, 9.202, 9.439], [8.033, 7.78, 0.519], [1.171, 5.102, 2.725], [8.987, 10.574, 3.798], [10.133, 3.913, 1.517], [7.074, 10.697, 7.941], [7.566, 9.978, 10.368], [0.957, 7.88, 7.19], [5.594, 7.592, 4.757]], "Si": [[4.155, 7.888, 4.019], [4.506, 1.355, 9.819], [2.056, 8.697, 8.025], [9.554, 9.726, 2.504], [7.003, 2.493, 3.991], [5.447, 4.01, 11.014], [8.705, 6.003, 7.11], [7.52, 9.337, 0.405], [8.852, 7.019, 1.712], [10.645, 6.368, 10.954], [10.774, 8.221, 7.203], [11.315, 9.268, 9.8], [4.546, 3.193, 2.37], [3.481, 10.311, 5.848], [9.29, 3.683, 5.344], [7.304, 11.295, 9.442], [0.347, 0.535, 10.824], [2.65, 5.726, 2.659], [8.945, 4.196, 2.541], [6.79, 7.969, 5.768], [9.702, 1.952, 9.415], [10.69, 1.294, 6.575], [8.231, 4.751, 9.692], [5.783, 9.789, 7.657]]}}, "structure_relaxed_by_dft": {"cubic_cell_side_angstrom": 11.301, "positions_angstrom": {"Al": [[1.064, 10.847, 2.377], [11.256, 4.843, 1.406], [9.196, 9.957, 5.44], [2.178, 0.525, 7.905], [3.063, 0.567, 1.132], [7.025, 10.533, 4.015], [3.9, 6.931, 0.532]], "B": [[4.154, 8.454, 9.359], [1.577, 0.535, 5.035], [5.388, 9.1, 2.09]], "O": [[4.928, 9.533, 8.959], [9.418, 4.604, 6.507], [3.564, 4.432, 2.583], [5.44, 3.306, 1.151], [9.781, 6.878, 7.571], [10.466, 9.286, 8.245], [5.365, 3.012, 3.781], [1.159, 0.674, 0.828], [4.688, 5.532, 11.257], [10.251, 8.647, 5.669], [10.625, 1.782, 10.561], [8.927, 3.406, 9.288], [1.028, 0.931, 6.345], [9.738, 0.031, 6.278], [7.66, 3.076, 5.296], [10.572, 1.955, 7.923], [10.889, 10.426, 10.672], [0.83, 0.366, 3.968], [3.987, 8.111, 10.613], [3.026, 6.524, 3.91], [10.305, 2.435, 5.354], [8.635, 0.792, 9.213], [2.711, 10.44, 2.069], [5.898, 9.334, 0.858], [6.048, 0.922, 9.616], [9.417, 4.466, 3.917], [6.765, 0.858, 4.293], [10.185, 6.497, 1.182], [1.255, 0.561, 9.326], [10.975, 9.82, 2.265], [3.528, 1.823, 2.216], [8.438, 10.143, 1.298], [2.467, 10.036, 7.11], [6.883, 4.38, 10.545], [2.928, 0.259, 5.158], [6.156, 8.123, 7.167], [3.35, 8.923, 4.73], [7.735, 2.859, 2.715], [8.941, 8.072, 2.803], [7.791, 6.62, 5.809], [5.759, 9.779, 3.176], [3.787, 0.714, 10.897], [3.717, 1.189, 8.275], [2.466, 6.547, 1.362], [7.618, 5.442, 8.198], [0.349, 5.203, 11.019], [7.943, 5.562, 2.111], [4.958, 10.284, 6.311], [10.842, 7.779, 10.335], [4.627, 3.099, 9.965], [9.125, 5.804, 10.225], [7.457, 9.271, 5.296], [3.45, 7.834, 8.283], [4.533, 7.982, 2.277], [1.493, 9.147, 9.346], [7.892, 7.727, 0.468], [0.989, 4.966, 2.763], [8.858, 10.481, 3.759], [9.879, 3.806, 1.452], [7.034, 10.598, 7.787], [7.498, 9.957, 10.2], [0.99, 7.768, 7.122], [5.524, 7.425, 4.662]], "Si": [[4.095, 7.71, 3.918], [4.502, 1.482, 9.69], [2.085, 8.592, 7.96], [9.429, 9.62, 2.476], [6.845, 2.426, 4.03], [5.358, 4.099, 11.041], [8.621, 5.898, 7.017], [7.432, 9.297, 0.342], [8.666, 6.933, 1.67], [10.514, 6.304, 10.828], [10.685, 8.121, 7.104], [11.201, 9.198, 9.697], [4.448, 3.102, 2.426], [3.482, 10.168, 5.723], [9.198, 3.62, 5.264], [7.278, 11.269, 9.256], [0.393, 0.569, 10.682], [2.463, 5.592, 2.656], [8.71, 4.124, 2.485], [6.719, 7.809, 5.684], [9.674, 2.01, 9.273], [10.64, 1.317, 6.46], [8.094, 4.739, 9.591], [5.762, 9.64, 7.579]]}}, "run_times": ["melt and quench on the learned potential PET-MAD-S 1.6 (with VASP's single points, to correct its pressure), 6 runs (97 to 102 atoms): 2,989 to 5,128 s each on 4 vCPUs (AMD EPYC, Intel Xeon).", "r²SCAN+rVV10 relaxation in VASP, 6 runs (97 to 102 atoms): 292 to 786 s each on 16 vCPUs (AMD EPYC).", "r²SCAN response to a field in VASP, 4 runs (97 to 102 atoms): 844 to 1,170 s each on 16 vCPUs (AMD EPYC).", "r²SCAN response to a field in VASP (again, by damped steps, as the Born charges had missed their sum rule), 3 runs (102 atoms): 1,080 to 2,063 s each on 16 vCPUs (AMD EPYC, Intel Xeon).", "r²SCAN+rVV10 force constants in VASP, 4 runs (97 to 102 atoms): 465 to 672 s each on 16 vCPUs (AMD EPYC, Intel Xeon).", "r²SCAN+rVV10 elastic constants in VASP, 6 runs (97 to 102 atoms): 614 to 998 s each on 16 vCPUs (AMD EPYC, Intel Xeon).", "HSE06 levels in VASP, 4 runs (97 to 102 atoms): 101 to 174 s each on 16 vCPUs (AMD EPYC).", "r²SCAN optical spectrum in VASP, 4 runs (97 to 102 atoms): 377 to 628 s each on 16 vCPUs (AMD EPYC, Intel Xeon)."]}